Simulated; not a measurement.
{"formula": "SrZnCl4", "space_group": "I4_1/a", "property": "effective masses", "method": {"name": "r²SCAN+rVV10 without spin–orbit coupling or phonons, as the bare bands' conductivity masses, averaged over each edge's carriers at 300 K", "program": "The DFT code and BoltzTraP2 26.3.1", "known_error": "We have no test on bands as narrow as its holes', whose masses depend strongly on the functional, and whose real carriers often hop as small polarons, while in our tests the electrons' masses of 12 semiconductors were 8% off HSE06's."}, "notes": ["A carrier's mass is the harmonic mean over directions.", "The distance to the next band is the least at one k-point, among the states within 0.1 eV of the edge.", "Spin–orbit coupling splits a degenerate valence top, and can make the holes' density-of-states mass lighter.", "The remaining notes are on the crystal's structure and ground state.", "The gap of a halide in r²SCAN+rVV10 is typically 25 to 35% too narrow, by our tests."], "caution": "The crystal's structure or ground state is in some doubt; see the notes after the results.", "structure": {"origin_choice": 2, "cell": {"a": 6.468, "c": 14.276}, "sites": [["Sr", "4a", 0, 0.25, 0.125], ["Zn", "4b", 0, 0.25, 0.625], ["Cl", "16f", 0.1572, 0.0078, 0.2927]], "relaxed_in": "r²SCAN+rVV10", "starting_structure": "a calculated one from the Materials Project"}, "values": {"electron_mass_mₑ": 0.44, "electron_masses_by_direction_mₑ": {"in the ab plane": 0.41, "along c": 0.52}, "electron_density_of_states_mass_mₑ": 0.43, "effective_density_of_conduction_states_at_300_K_per_cm3": 7.1e+18, "conduction_bottom_at": "Γ", "distance_to_the_next_conduction_band_eV": 1.36, "hole_mass_mₑ": 3.4, "hole_masses_by_direction_mₑ": {"in the ab plane": 2.4, "along c": 18}, "hole_density_of_states_mass_mₑ": 6.2, "effective_density_of_valence_states_at_300_K_per_cm3": 3.9e+20, "valence_top_at": "Γ", "distance_to_the_next_valence_band_eV": 0.0}, "ground_state": {"method": "r²SCAN+rVV10", "program": "dft", "energy_above_hull_meV_per_atom": 0, "magnetic_order": "none"}, "notes_on_the_results": {"notes": ["Two bands meet at the valence top.", "The remaining notes are on the crystal's structure and ground state.", "Only estimates put some other structures of this formula higher, so one may still be lower. They rest partly on a stored DFT result in the DFT code's r²SCAN, shifted by a fit to the scale of the DFT code's r²SCAN+rVV10, and partly on a structure that a learned potential relaxed, and DFT didn't."]}, "run_times": {"this_property": ["r²SCAN+rVV10 single point with band energies, 2 runs (12 atoms, 32 k-points): 12 s (bands at 24 k-points) and 15 s (bands at 34 k-points) on 4 vCPUs (AMD EPYC).", "r²SCAN+rVV10 single point with band energies, 4 runs (12 atoms, 32 k-points): from 15 s (bands at 202 k-points) to 21 s (bands at 320 k-points) on 16 vCPUs (AMD EPYC), summing to 72 s.", "BoltzTraP2, band interpolation and Boltzmann transport (12 atoms, 7 bands, 453 irreducible k-points): 12 s on 4 vCPUs (AMD EPYC).", "Together these used 22 vCPU-minutes."]}}